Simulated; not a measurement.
{"film": "organosilicate glass (SiCOH) with two methyl groups to three Si", "guest": "Zn", "method": "Plane-wave PAW DFT in our DFT code, at Γ, in fixed periodic cells with one added atom of the guest. Many starts were proposed by a learned potential, and r²SCAN found every structure here, with a cutoff of 330 eV, coarse grids and a held total spin. Energies are single points at those structures, with a free spin and the program's search for lower electronic states, in r²SCAN, r²SCAN+rVV10 and PBEsol at 570 eV, and in HSE06 and DD-PBE0 at 510 eV. (The cutoffs are smooth, and the program's warnings quote their upper ends, 10% higher.) Another method may prefer another site, spin or path than r²SCAN's. DD-PBE0 is PBE0 with 1/ε∞ of exact exchange, here 0.48. A full shell with a wide gap was tested for a magnetic state only in r²SCAN. There is no spin–orbit coupling, and no thermal or zero-point term. A cell's highest filled and lowest empty Kohn–Sham levels are given where they lie at the guest, shifted for its images, which can put them outside the gap.", "cells": "The film is modelled by 5 periodic cells, with no surface, which were chosen from 12 for a low energy and a wide gap. Each was built from chosen groups, with no dangling bond, by Wooten, Winer and Weaire's bond switching on our own rough springs, at a chosen 1.45 g/cm³, so its chemistry is assumed, and a deposited film has more defects. The learned potential PET-MAD-S 1.6 then relaxed each, with or without a brief anneal, and kept whichever of 50 or more local disturbances lowered it, and r²SCAN+rVV10 relaxed it to zero stress. This record uses 4 of them.", "check_against_measurements": "We found no measured energy of solution or charge level to check these against. Ten ions' bonds in silica, two silicate glasses and As₂Se₃ were a mean of 3.7% from those in X-ray absorption, and mostly too long, which missed our mark of 3%. The measured ions have compensating charges nearby, which these lack, and six are in a glass of another composition.", "known_errors": "Cells scatter by a median 0.14 eV, and in 10 trials another seed's first search moved the stablest energy by a mean of 0.15 eV (each about 6% of a typical one), and at worst by 0.65 eV. In cells four times as large, 9 energies at charge +1 moved by a mean of 0.02 eV (about 1%), 16 at +2 by 0.10 eV (2%), and 10 at higher charges by 0.25 eV (5%), and at worst by 0.53 eV. About a tenth of charged sites have a potential that is centred away from the guest, and can be further off. VASP's r²SCAN, at the same structures, differed from 21 energies of solution by a mean of 0.04 eV (1.5%). A search twice as hard found a site over 0.1 eV lower for 16 of 81 charges, and ended that much higher for 3. Real films have rarer and deeper sites, and other defects, than a few small cells do, and their density may differ.", "film_alone": {"atoms_in_a_cell": {"Si": 27, "C": 18, "O": 45, "H": 54}, "density_g_per_cm3": 1.6, "r²SCAN_permittivity_at_Γ_as_a_median_of_three_cells": {"static": 3.08, "optical": 2.09}, "gap_at_Γ_eV": {"r²SCAN": 6.3, "r²SCAN+rVV10": 6.16, "PBEsol": 5.66, "HSE06": 7.13, "DD-PBE0": 9.95}}, "definitions": "An energy of solution is that of moving one atom from its own crystal (hcp Zn, relaxed in each semilocal method on a dense mesh), or from the vacuum, to the lowest site found in a cell. Any electrons go to or from the middle of that method's gap. A real contact sets another Fermi level, and each eV higher adds the charge × 1 eV, so a negative energy needn't mean that the metal dissolves. A charge is the whole cell's, and needn't be the guest's oxidation state. Its images are corrected by Kumagai and Oba's scheme. Charges from 0 to +2 were tried. A learned potential relaxed over 100 starts in a cell, in its voids and its bonds, and at each charge r²SCAN relaxed the lowest few and some others. The guest replaces no atom, so a slow reaction with the film could end lower. A charge has values only if r²SCAN leaves no loose electron, hole or spin in the film in at least half of the cells, though the film's own bonds may take up or give a pair of electrons. A level under 0 or over the gap lies in a band. Two of the film's atoms count as bonded up to 0.33 Å over their covalent radii's sum, unless both are Si, Ge, B or P and they share two or more N, O or C neighbours. A bond is listed as broken or made only if their distance also changes by over 0.5 Å, and a metal's contacts with metals, Si or Ge aren't listed.", "stablest_charge_at_mid-gap": {"r²SCAN": "0", "r²SCAN+rVV10": "0", "PBEsol": "0", "HSE06": "0", "DD-PBE0": "0"}, "its_mean_energy_of_solution_eV": {"from_its_crystal": {"r²SCAN": 1.42, "r²SCAN+rVV10": 1.43, "PBEsol": 1.55}, "from_the_free_atom": {"r²SCAN": -0.06, "r²SCAN+rVV10": -0.26, "PBEsol": -0.04, "HSE06": 0.14, "DD-PBE0": 0.13}}, "mean_charge_levels_over_the_valence_edge_eV": {"r²SCAN": {"+2/0": 2.08}, "r²SCAN+rVV10": {"+2/+1": 2.09, "+1/0": 2.12}, "PBEsol": {"+2/0": 1.83}, "HSE06": {"+2/0": 2.73}, "DD-PBE0": {"+2/0": 4.6}}, "methods_agree_on": {"the_stablest_charge": true, "the_sign_from_its_crystal": true, "the_sign_from_the_free_atom": false}, "by_charge": {"0": {"mean_from_its_crystal_eV": {"r²SCAN": 1.42, "r²SCAN+rVV10": 1.43, "PBEsol": 1.55}, "mean_from_the_free_atom_eV": {"r²SCAN": -0.06, "r²SCAN+rVV10": -0.26, "PBEsol": -0.04, "HSE06": 0.14, "DD-PBE0": 0.13}, "r²SCAN_lowest_sites": {"cell 1": {"from_its_crystal_eV": 1.47, "film's_bonds_changed": {"broken": {"C–H": 1}}, "neighbours_Å": "H 1.51, C 1.93", "guest's_Bader_charge_e": 0.8, "cell's_moment_μB": 0, "highest_filled_level": {"over_the_film's_valence_edge_eV": 0.89, "share_on_the_guest": 0.12}, "atoms_within_3.6_Å_of_the_guest_xyz": "H 0.93 -1.19 -0.10; C -1.21 1.46 0.34; H -0.70 2.16 1.02; H -2.08 1.08 0.87; H 2.61 0.21 1.24; H -1.67 -0.63 2.31; O 1.86 2.11 -1.09; Si -1.75 2.36 -1.15; H -0.92 -2.22 2.05; H -3.02 -1.20 0.63; C -1.14 -1.45 2.80; H -0.20 -1.06 3.18; O 0.78 -0.58 -3.26; H 3.10 -1.14 -1.29; O -2.51 1.33 -2.16"}, "cell 2": {"from_its_crystal_eV": 1.42, "film's_bonds_changed": "none", "neighbours_Å": "none (the nearest is O at 3.23)", "guest's_Bader_charge_e": 0.09, "cell's_moment_μB": 0, "highest_filled_level": {"over_the_film's_valence_edge_eV": 2.33, "share_on_the_guest": 0.79}, "atoms_within_3.6_Å_of_the_guest_xyz": "O -0.03 -0.04 3.23; H 0.93 2.89 1.12; O -2.75 1.74 0.43; H -2.21 -1.94 -1.56; O -0.65 0.19 -3.29; O 2.98 -1.30 0.88; H -0.66 -2.55 -2.10; O 1.69 1.28 -2.80"}, "cell 3": {"from_its_crystal_eV": 1.39, "film's_bonds_changed": "none", "neighbours_Å": "none (the nearest is H at 3.00)", "guest's_Bader_charge_e": 0.07, "cell's_moment_μB": 0, "highest_filled_level": {"over_the_film's_valence_edge_eV": 1.57, "share_on_the_guest": 0.76}, "atoms_within_3.6_Å_of_the_guest_xyz": "H 1.85 -2.34 0.33; H -3.00 -0.54 0.18; H 1.82 2.36 1.16; H 0.77 -2.65 -1.85; H 0.27 2.71 1.92; O 0.05 3.14 -1.12; H 3.29 0.45 -0.71; H -1.05 -3.29 -0.08; H -2.79 -1.10 1.84; O -0.97 -0.59 -3.33; H 1.84 -1.51 -2.67; H 0.39 -1.85 3.04"}, "cell 4": {"from_its_crystal_eV": 1.39, "film's_bonds_changed": "none", "neighbours_Å": "none (the nearest is H at 3.26)", "guest's_Bader_charge_e": 0.05, "cell's_moment_μB": 0, "highest_filled_level": {"over_the_film's_valence_edge_eV": 1.25, "share_on_the_guest": 0.81}, "atoms_within_3.6_Å_of_the_guest_xyz": "H 3.16 0.33 0.74; H -0.78 -2.99 1.08; H -3.04 1.09 -0.74; H 0.27 1.39 3.10; H 0.22 -0.77 -3.33; H 2.95 0.43 -1.91; H -3.19 -0.32 1.52; H -1.53 -0.52 -3.19"}}}, "+1": {"mean_from_its_crystal_eV": {"r²SCAN": 2.5, "r²SCAN+rVV10": 2.38, "PBEsol": 2.67}, "mean_from_the_free_atom_eV": {"r²SCAN": 1.03, "r²SCAN+rVV10": 0.69, "PBEsol": 1.09, "HSE06": 1.1, "DD-PBE0": 0.6}, "r²SCAN_lowest_sites": {"cell 1": {"from_its_crystal_eV": 2.56, "charge_correction_in_that_eV": 0.5, "film's_bonds_changed": "none", "neighbours_Å": "O 2.12, O 2.29", "guest's_Bader_charge_e": 0.81, "cell's_moment_μB": 1.0, "guest's_Hirshfeld_moment_μB": 0.66, "highest_filled_level": {"over_the_film's_valence_edge_eV": 0.82, "share_on_the_guest": 0.6}, "lowest_empty_level": {"over_the_film's_valence_edge_eV": 2.42, "share_on_the_guest": 0.6}, "atoms_within_3.6_Å_of_the_guest_xyz": "O -0.97 -1.43 -1.22; O -1.59 1.62 -0.24; H 0.34 1.17 2.44; O 0.69 2.73 -0.37; H 2.31 0.06 1.67; O -2.91 -0.54 0.23; O 1.49 -1.80 -1.89; Si -2.48 -1.89 -0.60; Si -0.01 -2.02 -2.47; Si -0.86 3.10 -0.08; Si -3.12 0.98 -0.26; O 3.16 -0.03 -1.04; H -0.46 1.71 -2.84; H 1.28 1.39 -2.81; H -1.30 1.08 3.09; C -0.34 1.60 3.18"}, "cell 2": {"from_its_crystal_eV": 2.47, "charge_correction_in_that_eV": 0.47, "film's_bonds_changed": "none", "neighbours_Å": "O 2.14, O 2.17", "guest's_Bader_charge_e": 0.8, "cell's_moment_μB": 1.0, "guest's_Hirshfeld_moment_μB": 0.65, "highest_filled_level": {"over_the_film's_valence_edge_eV": 1.24, "share_on_the_guest": 0.61}, "lowest_empty_level": {"over_the_film's_valence_edge_eV": 2.89, "share_on_the_guest": 0.59}, "atoms_within_3.6_Å_of_the_guest_xyz": "O -1.56 -1.04 1.02; O 1.65 -1.40 -0.17; O -1.13 -0.55 -2.22; H 2.18 1.13 1.46; O 0.09 -0.32 2.85; Si -1.51 -0.58 2.63; Si 1.38 -2.34 -1.51; C 3.07 0.79 0.91; Si 3.06 -1.03 0.69; O 1.25 -1.33 -2.76; O -0.01 -3.08 -1.23; H 3.06 1.30 -0.05; O -0.43 2.53 -2.14; Si -2.72 -0.20 -2.08; Si -2.79 -1.97 0.37; O -2.78 1.33 -1.60; Si -0.04 -0.65 -3.44; H -1.70 3.06 0.60"}, "cell 3": {"from_its_crystal_eV": 2.55, "charge_correction_in_that_eV": 0.49, "film's_bonds_changed": "none", "neighbours_Å": "O 2.22, O 2.23, O 2.25", "guest's_Bader_charge_e": 0.79, "cell's_moment_μB": 1.0, "guest's_Hirshfeld_moment_μB": 0.69, "highest_filled_level": {"over_the_film's_valence_edge_eV": 1.02, "share_on_the_guest": 0.65}, "lowest_empty_level": {"over_the_film's_valence_edge_eV": 2.76, "share_on_the_guest": 0.62}, "atoms_within_3.6_Å_of_the_guest_xyz": "O -1.97 -0.85 0.58; O -0.28 1.73 -1.38; O -0.82 -1.42 -1.54; H 0.10 2.22 1.78; Si -2.14 -1.92 -0.68; H 0.72 -2.60 1.41; O 1.91 0.76 -2.28; Si 0.49 1.34 -2.79; Si -0.01 3.16 -0.52; C -0.54 2.91 1.22; H -1.57 2.56 1.28; Si -2.50 -0.84 2.16; Si -0.34 -1.43 -3.12; O -1.21 -1.25 3.03; H 1.25 -3.29 -0.14; O -0.30 0.14 -3.53"}, "cell 4": {"from_its_crystal_eV": 2.43, "charge_correction_in_that_eV": 0.49, "film's_bonds_changed": "none", "neighbours_Å": "O 2.15, O 2.21, O 2.37", "guest's_Bader_charge_e": 0.79, "cell's_moment_μB": 1.0, "guest's_Hirshfeld_moment_μB": 0.64, "highest_filled_level": {"over_the_film's_valence_edge_eV": 1.44, "share_on_the_guest": 0.62}, "lowest_empty_level": {"over_the_film's_valence_edge_eV": 3.07, "share_on_the_guest": 0.59}, "atoms_within_3.6_Å_of_the_guest_xyz": "O 0.23 0.19 2.13; O -1.49 -1.63 0.06; O 2.30 -0.57 -0.01; O 0.77 -2.57 -0.58; O 2.15 1.97 -0.49; O -2.79 0.40 1.01; Si -0.80 -2.80 -0.91; O 0.44 2.74 1.35; Si 2.23 -1.94 -0.92; Si -0.06 1.81 2.54; H -0.69 2.75 -1.52; Si -2.97 -1.17 0.67; Si 3.20 0.82 -0.07; Si 1.20 3.22 -0.02; Si 0.33 -1.05 3.25"}}}, "+2": {"mean_from_its_crystal_eV": {"r²SCAN": 3.56, "r²SCAN+rVV10": 3.36, "PBEsol": 3.54}, "mean_from_the_free_atom_eV": {"r²SCAN": 2.09, "r²SCAN+rVV10": 1.68, "PBEsol": 1.96, "HSE06": 1.82, "DD-PBE0": 0.89}, "r²SCAN_lowest_sites": {"cell 1": {"from_its_crystal_eV": 3.44, "charge_correction_in_that_eV": 2.01, "film's_bonds_changed": "none", "neighbours_Å": "O 1.97, O 1.98, O 2.01, O 2.03", "guest's_Bader_charge_e": 1.41, "cell's_moment_μB": 0, "lowest_empty_level": {"over_the_film's_valence_edge_eV": 2.8, "share_on_the_guest": 0.39}, "atoms_within_3.6_Å_of_the_guest_xyz": "O -0.11 0.77 -1.81; O -1.52 0.21 1.26; O 0.80 -0.34 1.81; O 0.51 -1.52 -1.24; Si -0.59 0.05 2.66; Si 0.35 -0.63 -2.66; H 0.92 2.57 0.77; Si 2.03 -1.52 1.82; O 1.36 -2.70 0.91; Si 1.27 -2.96 -0.69; H -2.98 0.61 -1.43; Si -0.44 2.31 -2.40; Si -3.12 0.73 1.02; O 3.22 -0.82 1.01; H -3.27 -0.99 -0.70; H 2.53 2.40 0.03; C -3.53 0.07 -0.65; C 1.97 2.88 0.83"}, "cell 2": {"from_its_crystal_eV": 3.38, "charge_correction_in_that_eV": 2.05, "film's_bonds_changed": "none", "neighbours_Å": "O 2.01, O 2.02, O 2.04, O 2.23, O 2.27", "guest's_Bader_charge_e": 1.42, "cell's_moment_μB": 0, "lowest_empty_level": {"over_the_film's_valence_edge_eV": 3.11, "share_on_the_guest": 0.37}, "atoms_within_3.6_Å_of_the_guest_xyz": "O 1.37 0.90 -1.16; O -1.91 0.64 -0.07; O 0.44 -1.92 0.53; O -0.31 1.55 1.58; O -0.34 -0.51 -2.19; Si -1.97 1.52 1.36; Si 1.01 0.27 -2.67; O -0.78 -1.11 2.60; O 2.70 0.75 0.99; Si 0.54 -1.96 2.23; Si 2.79 1.47 -0.45; Si 0.44 -3.14 -0.67; Si -1.47 -1.71 -2.47; O 1.86 -1.12 2.59; O -0.94 -2.90 -1.49; Si -3.27 0.19 -0.97; O -2.84 -1.10 -1.84"}, "cell 3": {"from_its_crystal_eV": 3.98, "charge_correction_in_that_eV": 2.0, "film's_bonds_changed": "none", "neighbours_Å": "O 1.92, O 1.93, O 1.93", "guest's_Bader_charge_e": 1.38, "cell's_moment_μB": 0, "lowest_empty_level": {"over_the_film's_valence_edge_eV": 2.52, "share_on_the_guest": 0.4}, "atoms_within_3.6_Å_of_the_guest_xyz": "O 1.39 1.32 0.16; O -1.21 -0.83 1.24; O -0.11 -0.52 -1.85; O 0.47 0.63 2.38; H -2.05 1.58 -1.18; Si 1.86 1.26 1.79; Si -1.78 -0.63 -2.20; Si -0.71 -0.41 2.83; O -2.36 -1.49 -0.96; Si 2.08 1.86 -1.32; Si -2.28 -2.01 0.57; Si 1.35 -0.69 -2.75; O 2.29 0.46 -2.10; C -2.36 1.10 -2.12; H -0.89 3.23 0.53; O 0.87 2.68 -1.98; H 3.06 -0.83 1.49"}, "cell 4": {"from_its_crystal_eV": 3.44, "charge_correction_in_that_eV": 1.97, "film's_bonds_changed": "none", "neighbours_Å": "O 1.95, O 1.97, O 2.05, O 2.08", "guest's_Bader_charge_e": 1.41, "cell's_moment_μB": 0, "lowest_empty_level": {"over_the_film's_valence_edge_eV": 2.92, "share_on_the_guest": 0.39}, "atoms_within_3.6_Å_of_the_guest_xyz": "O -1.58 -1.03 -0.51; O -0.16 0.47 1.91; O 1.92 -0.62 -0.38; O 1.08 1.66 -0.63; O 0.39 -2.54 -1.04; Si 2.59 0.93 -0.44; Si -1.17 -2.40 -1.45; Si 1.87 -1.97 -1.37; O -2.91 0.88 0.63; Si -0.09 -0.79 3.05; O 0.67 -2.01 2.35; Si -3.11 -0.66 0.15; Si -0.53 2.09 2.36; O -0.20 3.02 1.11; Si 0.54 3.23 -0.33; O 3.18 1.33 1.00"}}}}, "doubts": ["Some of these results are doubtful; see the notes after them."], "notes_on_the_results": {"doubts": ["No lower charge than the stablest was tried."]}, "run_times": ["the guest's starting places, by geometry alone, 4 runs: 12 s each on 4 vCPUs (AMD EPYC).", "relaxations with a learned potential, and not DFT, 24 runs (145 atoms): 7 to 46 s each on one shared H100.", "relaxations at each charge, in r²SCAN at the searches' cutoff, in our DFT code, 4 runs (145 atoms): 975 to 1,307 s each on 8 vCPUs (AMD EPYC).", "single points in r²SCAN, then r²SCAN+rVV10, then PBEsol, with the search for lower states, in our DFT code, 16 runs (144 to 145 atoms): 49 to 402 s each on 8 vCPUs (AMD EPYC, Intel Xeon).", "single points in HSE06, then DD-PBE0, with the search for lower states, in our DFT code, 16 runs (144 to 145 atoms): 14 to 34 s each on one H200.", "relaxations of the film with the guest taken out, in r²SCAN at the searches' cutoff, in our DFT code, 4 runs (144 atoms): 161 to 291 s each on 4 vCPUs (AMD EPYC).", "single points in r²SCAN, with the search for lower states, in our DFT code (144 atoms): 64 s on 8 vCPUs (AMD EPYC).", "the free atom in r²SCAN, in our DFT code (1 atoms): 19 s on 8 vCPUs (AMD EPYC).", "the free atom in r²SCAN+rVV10, in our DFT code (1 atoms): 18 s on 8 vCPUs (AMD EPYC).", "the free atom in PBEsol, in our DFT code (1 atoms): 8 s on 8 vCPUs (AMD EPYC).", "the free atom in HSE06, in our DFT code (1 atoms): 29 s on 8 vCPUs (AMD EPYC).", "the free atom in DD-PBE0, in our DFT code (1 atoms): 33 s on 8 vCPUs (AMD EPYC).", "the guest's own crystal, relaxed in r²SCAN, in our DFT code (2 atoms): 11 s on 8 vCPUs (AMD EPYC).", "the guest's own crystal, relaxed in r²SCAN+rVV10, in our DFT code (2 atoms): 12 s on 8 vCPUs (AMD EPYC).", "the guest's own crystal, relaxed in PBEsol, in our DFT code (2 atoms): 8 s on 8 vCPUs (AMD EPYC)."]}